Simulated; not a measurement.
{"formula": "AgCrSnS4", "space_group": "Imma", "property": "surface energy and band edges", "of": {"face": "(0 1 1)", "termination": "half a plane of Sn, with Ag at 0.66 Å beneath it as cut"}, "method": {"name": "r²SCAN on a slab, with HSE06 for the band edges that are marked so", "program": "dft"}, "notes": ["The cut leaves half of one plane on each side, and a face that ends in a whole plane can have very different values.", "The cut breaks 6.4 Sn–S (2.55 to 2.58 Å) and 4.2 Ag–S (2.46 Å) bonds per nm², for the two new faces together.", "The slab is bare and stoichiometric. A learned potential (PET-OMat) chose its cut and starting positions, from which r²SCAN relaxed it, with its middle held.", "The values leave out spin–orbit coupling.", "The remaining notes are on the crystal's structure and ground state.", "r²SCAN can choose the wrong magnetic order, or give one to a crystal that really has none."], "caution": "Some of these results are doubtful; see the notes after them.", "values": {"surface_energy_J_per_m2": null, "ionisation_energy_eV": null, "electron_affinity_eV": null}, "structure": {"cell": {"a": 7.307, "b": 7.547, "c": 10.439}, "sites": [["Ag", "4e", 0, 0.25, 0.6419], ["Cr", "4c", 0.25, 0.25, 0.25], ["Sn", "4a", 0, 0, 0], ["S", "8h", 0, 0.0354, 0.2434], ["S", "8i", 0.2403, 0.25, 0.0166]], "relaxed_in": "r²SCAN", "starting_structure": "a calculated one from the Materials Project", "slab": {"atoms": 84, "thickness_A": 18.3, "surface_cell": {"a": 7.31, "b": 12.88, "gamma": 90.0}}}, "ground_state": {"method": "r²SCAN", "program": "dft", "energy_above_hull_meV_per_atom": 0, "magnetic_order": "antiferromagnetic"}, "notes_on_the_results": {"notes": ["Those differ slightly, which adds to the error of any difference between the runs, and can by itself fail a check.", "The slab, or the cell that it's set against, may not have kept the crystal's state of spins and orbitals, since the slab has under a quarter of that cell's gap. So its figures are unreliable, and none is given as a value.", "The remaining notes are on the crystal's structure and ground state.", "Without a U, the gap in r²SCAN of a compound with moments on an open d shell can be several times too narrow."], "on_the_method": {"known_error": "None applies, since it gives no value."}}, "run_times": {"this_property": ["The learned potential PET-OMat, first guess at the structure, which DFT may not use (28 atoms): 9 s on 4 vCPUs (Intel Xeon).", "The learned potential PET-OMat, screening and relaxations of candidate slabs, 4 runs: from 56 s (at most 96 atoms, 1 face) to 8.9 min (at most 197 atoms, 5 faces) on 16 vCPUs, summing to 14 min.", "r²SCAN single point, 29 runs (spin-polarised): from 18 s (28 atoms, 63 k-points) to 16 min (112 atoms, 32 k-points, cell with vacuum) on 16 vCPUs, summing to 1.8 h.", "r²SCAN single point (28 atoms, 9 k-points, spin-polarised, cell with vacuum): 88 s on 4 vCPUs (Intel Xeon).", "r²SCAN relaxation in a fixed cell, 13 runs (spin-polarised, cell with vacuum): from 58 s (28 atoms, 12 k-points, 5 steps) to 12 min (56 atoms, 9 k-points, 14 steps) on 16 vCPUs, summing to 53 min.", "HSE06 single point with band energies (28 atoms, 18 k-points, bands at 1 k-point, spin-polarised): 58 s on 32 vCPUs (Intel Xeon).", "PBEsol+U single point (28 atoms, 4 k-points, spin-polarised): 14 s on 4 vCPUs (AMD EPYC).", "HSE06 single point (28 atoms, 18 k-points, spin-polarised): 3.2 min on 32 vCPUs (AMD EPYC).", "r²SCAN single point with band energies (28 atoms, 18 k-points, bands at 1 k-point, spin-polarised): 38 s on 4 vCPUs (Intel Xeon).", "r²SCAN single point with band energies, 3 runs (spin-polarised): from 21 s (28 atoms, 32 k-points, bands at 1 k-point) to 8.3 min (84 atoms, 9 k-points, bands at 14 k-points, cell with vacuum) on 16 vCPUs (Intel Xeon), summing to 13 min.", "HSE06 single point, 5 runs (spin-polarised, cell with vacuum): from 3.9 min (28 atoms, 9 k-points) to 37 min (56 atoms, 6 k-points) on 16 vCPUs (Intel Xeon), summing to 99 min.", "Together these used 78 vCPU-hours.", "These runs were for 6 cuts of its faces together."]}}